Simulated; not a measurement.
{"material": "β-Al₁.₂₅In₀.₅Ga₀.₂₅O₃/β-Al₁.₂₅Ga₀.₇₅O₃ on β-Ga₂O₃(010)", "family": "junctions of β-Ga₂O₃'s alloys", "design": {"substrate": "beta-Ga2O3", "face": "010", "first": "beta-Al1.25In0.5Ga0.25O3", "second": "beta-Al1.25Ga0.75O3"}, "junction": "β-Al₁.₂₅In₀.₅Ga₀.₂₅O₃/β-Al₁.₂₅Ga₀.₇₅O₃ on β-Ga₂O₃(010)", "structure": "β-gallia", "substrate": "β-Ga₂O₃", "face": "(010)", "method": {"program": "dft", "version": "0.2.0 for most permittivities and relaxations of superlattices", "settings": "PAW at 520 eV. Each layer is relaxed in r²SCAN as a strained bulk crystal. Its band edges are those of a dielectric-dependent hybrid, which is PBE0 with its share of exact exchange set once to the inverse of the layer's electronic permittivity in r²SCAN. r²SCAN adds the shifts from a finer k-mesh and from spin–orbit coupling. The potentials at the atoms of an r²SCAN superlattice line up the two layers, whose middles are held while the interfaces relax, and the barriers are the mean of its two interfaces'."}, "check_against_measurements": {"summary": "The barrier for electrons was compared with 10 measured junctions of β-(Al,Ga)₂O₃ on β-Ga₂O₃ (Bhuiyan et al., 2020, 2021 and 2023; Wakabayashi et al., 2018), each a valence offset from photoemission plus measured gaps, with up to 52% Al, which was rounded to eighths. Its mean error was 0.07 eV in a value and 0.12 eV in a change between two junctions, but nine of the ten come from one laboratory and are uncertain by 0.15 to 0.2 eV, and four are on (100), which isn't offered here since its calculated value depends by up to 0.2 eV on where the alloy's cell is cut. The barrier for holes, on which the type of alignment rests, failed its check, and the face's effect, alloys with In or more Al, other substrates and the gaps are unchecked.", "properties": {"barrier for electrons": {"bar": "met", "least_change_taken_as_resolved": "0.2 eV"}}, "failed": {"barrier for holes": "an error in a change of 0.133 eV, against a bar of 0.06 and 0.125 for predicting no change"}}, "warnings": "An alloy is one small ordered cell, the interfaces are undoped, and the atoms don't vibrate. Whether a layer could be grown, or would relax its strain, separate or take another structure, is untested.", "definitions": "The barrier for electrons is the second layer's conduction edge less the first's, and that for holes is the first's valence edge less the second's. Of the four methods, the last is the result, and the only one that the check against measurements speaks of. The substrate only sets the lattice in the plane. Strain is positive under tension, against a lattice that in an alloy is interpolated linearly between calculated ones.", "barriers_from_the_first_layer_into_the_second_eV": {"r²SCAN": {"electrons": 0.785, "holes": -0.147}, "HSE06": {"electrons": 0.827, "holes": -0.125}, "dielectric-dependent hybrid": {"electrons": 0.865, "holes": -0.087}, "that hybrid with spin–orbit coupling": {"electrons": 0.865, "holes": -0.088}}, "calculated_alignment": "between straddling and staggered, as one barrier is under 0.1 eV", "layers": [{"material": "β-Al₁.₂₅In₀.₅Ga₀.₂₅O₃", "is_an_ordered_model_of_an_alloy": true, "strains_along_the_cell_vectors_in_the_plane_percent": [0.22, -0.69], "principal_strains_in_the_plane_percent": [-1.27, 0.47], "strain_along_the_growth_percent": 0.75, "mean_bonds_A": {"In–O": 2.134, "Al–O": 1.972, "Al–O in tetrahedra": 1.783, "Ga–O in tetrahedra": 1.824}, "electronic_permittivity_r2scan": 3.33, "share_of_exact_exchange": 0.301, "orbitals_of_the_edges_r2scan": {"valence": {"O 2p": 0.969, "Al 3p": 0.019}, "conduction": {"O 2s": 0.273, "O 2p": 0.115, "In 5s": 0.261, "In 5p": 0.022, "Al 3s": 0.174, "Al 3p": 0.009, "Ga 4s": 0.144}}, "gap_eV": {"r²SCAN": 3.276, "HSE06": 4.346, "dielectric-dependent hybrid": 5.589, "that hybrid with spin–orbit coupling": 5.59}, "structure_before_relaxing_A": {"symbols": ["O", "O", "O", "O", "O", "O", "O", "O", "O", "O", "O", "O", "In", "In", "Al", "Al", "Al", "Al", "Al", "Ga"], "cell": [[5.809, 0.0, 0.0], [-2.925066, 11.899769, 0.0], [0.0, 0.0, 3.05942]], "positions": [[0.156354, 1.963462, 0.0], [2.764431, 2.05866, 0.0], [0.04208, 5.902285, 0.0], [2.841854, 5.997484, 0.0], [0.119503, 9.841109, 0.0], [2.72758, 9.936307, 0.0], [4.304387, 0.047599, 1.52971], [1.582036, 3.891225, 1.52971], [4.190113, 3.986423, 1.52971], [-1.306179, 7.913346, 1.52971], [1.301898, 8.008545, 1.52971], [-1.420453, 11.85217, 1.52971], [2.990452, 4.045922, 0.0], [-0.106518, 7.853848, 0.0], [1.356015, 1.903963, 1.52971], [1.527919, 9.995806, 1.52971], [4.354899, 1.070979, 0.0], [-1.470965, 10.82879, 0.0], [-0.008432, 4.878905, 1.52971], [2.892366, 7.020864, 1.52971]]}, "structure_after_relaxing_A": {"symbols": ["O", "O", "O", "O", "O", "O", "O", "O", "O", "O", "O", "O", "In", "In", "Al", "Al", "Al", "Al", "Al", "Ga"], "cell": [[5.809, 0.0, 0.0], [-2.925066, 11.899769, 0.0], [0.0, 0.0, 3.074886]], "positions": [[0.1511, 1.742636, 0.0], [2.724637, 1.835221, 0.0], [0.077557, 5.701297, 0.0], [2.804327, 6.116654, 0.0], [0.156726, 10.068275, 0.0], [2.720394, 10.160641, 0.0], [4.319425, 0.119323, 1.537443], [1.414501, 3.685372, 1.537443], [4.323824, 3.931328, 1.537443], [-1.394693, 8.044784, 1.537443], [1.43553, 8.239905, 1.537443], [-1.445135, 11.78812, 1.537443], [2.93513, 3.978178, 0.0], [-0.026764, 7.884474, 0.0], [1.288566, 1.720147, 1.537443], [1.572087, 10.191712, 1.537443], [4.338347, 0.999544, 0.0], [-1.460451, 10.894951, 0.0], [0.015272, 4.7797, 1.537443], [2.88896, 7.11543, 1.537443]]}}, {"material": "β-Al₁.₂₅Ga₀.₇₅O₃", "is_an_ordered_model_of_an_alloy": true, "strains_along_the_cell_vectors_in_the_plane_percent": [2.09, 2.33], "principal_strains_in_the_plane_percent": [2.06, 2.43], "strain_along_the_growth_percent": -1.56, "mean_bonds_A": {"Al–O": 1.946, "Al–O in tetrahedra": 1.797, "Ga–O in tetrahedra": 1.852}, "electronic_permittivity_r2scan": 3.28, "share_of_exact_exchange": 0.305, "orbitals_of_the_edges_r2scan": {"valence": {"O 2p": 0.98, "Al 3p": 0.006, "Ga 4p": 0.006}, "conduction": {"O 2s": 0.295, "O 2p": 0.07, "Al 3s": 0.232, "Al 3p": 0.006, "Ga 4s": 0.376, "Ga 4p": 0.022}}, "gap_eV": {"r²SCAN": 3.914, "HSE06": 5.047, "dielectric-dependent hybrid": 6.367, "that hybrid with spin–orbit coupling": 6.367}, "structure_before_relaxing_A": {"symbols": ["O", "O", "O", "O", "O", "O", "O", "O", "O", "O", "O", "O", "Al", "Al", "Al", "Al", "Al", "Ga", "Ga", "Ga"], "cell": [[5.809, 0.0, 0.0], [-2.925066, 11.899769, 0.0], [0.0, 0.0, 2.918885]], "positions": [[0.156354, 1.963462, 0.0], [2.764431, 2.05866, 0.0], [0.04208, 5.902285, 0.0], [2.841854, 5.997484, 0.0], [0.119503, 9.841109, 0.0], [2.72758, 9.936307, 0.0], [4.304387, 0.047599, 1.459442], [1.582036, 3.891225, 1.459442], [4.190113, 3.986423, 1.459442], [-1.306179, 7.913346, 1.459442], [1.301898, 8.008545, 1.459442], [-1.420453, 11.85217, 1.459442], [2.990452, 4.045922, 0.0], [-0.106518, 7.853848, 0.0], [1.356015, 1.903963, 1.459442], [1.527919, 9.995806, 1.459442], [4.354899, 1.070979, 0.0], [-1.470965, 10.82879, 0.0], [-0.008432, 4.878905, 1.459442], [2.892366, 7.020864, 1.459442]]}, "structure_after_relaxing_A": {"symbols": ["O", "O", "O", "O", "O", "O", "O", "O", "O", "O", "O", "O", "Al", "Al", "Al", "Al", "Al", "Ga", "Ga", "Ga"], "cell": [[5.809, 0.0, 0.0], [-2.925066, 11.899769, 0.0], [0.0, 0.0, 2.911936]], "positions": [[0.163925, 1.878439, 0.0], [2.797499, 2.056325, 0.0], [0.053176, 5.965688, 0.0], [2.836162, 5.921722, 0.0], [0.130848, 9.830662, 0.0], [2.664833, 9.999186, 0.0], [4.303023, 0.070143, 1.455968], [1.584389, 3.829642, 1.455968], [4.149592, 4.006646, 1.455968], [-1.25969, 7.895209, 1.455968], [1.298085, 8.052184, 1.455968], [-1.403967, 11.906521, 1.455968], [2.960225, 4.025649, 0.0], [-0.058758, 7.851049, 0.0], [1.377301, 1.873881, 1.455968], [1.480697, 10.052212, 1.455968], [4.361417, 1.082642, 0.0], [-1.487827, 10.809181, 0.0], [-0.015688, 4.853231, 1.455968], [2.904098, 7.037479, 1.455968]]}}], "superlattice": {"thicknesses_A": {"β-Al₁.₂₅Ga₀.₇₅O₃": 10.2, "β-Al₁.₂₅In₀.₅Ga₀.₂₅O₃": 10.8}, "atoms_held": [2, 5, 9, 12, 16, 19, 22, 25, 29, 32, 36, 39, 44, 47, 50, 53, 58, 61, 64, 67, 71, 74, 78, 81, 85, 88, 93, 96, 100, 103, 107, 110, 113, 116, 121, 124, 127, 130, 135, 138], "structure_before_relaxing_A": {"symbols": ["O", "O", "O", "O", "O", "O", "O", "O", "O", "O", "O", "O", "O", "O", "O", "O", "O", "O", "O", "O", "O", "O", "O", "O", "O", "O", "O", "O", "O", "O", "O", "O", "O", "O", "O", "O", "O", "O", "O", "O", "O", "O", "Al", "Al", "Al", "Al", "Al", "Al", "Al", "Al", "Al", "Al", "Al", "Al", "Al", "Al", "Al", "Al", "Al", "Al", "Ga", "Ga", "Ga", "Ga", "Ga", "Ga", "Ga", "Ga", "Ga", "Ga", "O", "O", "O", "O", "O", "O", "O", "O", "O", "O", "O", "O", "O", "O", "O", "O", "O", "O", "O", "O", "O", "O", "O", "O", "O", "O", "O", "O", "O", "O", "O", "O", "O", "O", "O", "O", "O", "O", "O", "O", "O", "O", "In", "In", "In", "In", "In", "In", "In", "Al", "Al", "Al", "Al", "Al", "Al", "Al", "Al", "Al", "Al", "Al", "Al", "Al", "Al", "Al", "Al", "Al", "Al", "Ga", "Ga", "Ga"], "cell": [[5.809, 0.0, 0.0], [-2.925066, 11.899769, 0.0], [0.0, 0.0, 20.953877]], "positions": [[0.163925, 1.878439, 0.0], [0.163925, 1.878439, 2.911936], [0.163925, 1.878439, 5.823872], [0.163925, 1.878439, 8.735808], [2.797499, 2.056325, 2.911936], [2.797499, 2.056325, 5.823872], [2.797499, 2.056325, 8.735808], [0.053176, 5.965688, 0.0], [0.053176, 5.965688, 2.911936], [0.053176, 5.965688, 5.823872], [0.053176, 5.965688, 8.735808], [2.836162, 5.921722, 2.911936], [2.836162, 5.921722, 5.823872], [2.836162, 5.921722, 8.735808], [0.130848, 9.830662, 0.0], [0.130848, 9.830662, 2.911936], [0.130848, 9.830662, 5.823872], [0.130848, 9.830662, 8.735808], [2.664833, 9.999186, 2.911936], [2.664833, 9.999186, 5.823872], [2.664833, 9.999186, 8.735808], [4.303023, 0.070143, 1.455968], [4.303023, 0.070143, 4.367904], [4.303023, 0.070143, 7.27984], [1.584389, 3.829642, 1.455968], [1.584389, 3.829642, 4.367904], [1.584389, 3.829642, 7.27984], [1.584389, 3.829642, 10.191776], [4.149592, 4.006646, 1.455968], [4.149592, 4.006646, 4.367904], [4.149592, 4.006646, 7.27984], [-1.25969, 7.895209, 1.455968], [-1.25969, 7.895209, 4.367904], [-1.25969, 7.895209, 7.27984], [-1.25969, 7.895209, 10.191776], [1.298085, 8.052184, 1.455968], [1.298085, 8.052184, 4.367904], [1.298085, 8.052184, 7.27984], [1.521099, 0.006752, 1.455968], [1.521099, 0.006752, 4.367904], [1.521099, 0.006752, 7.27984], [1.521099, 0.006752, 10.191776], [2.960225, 4.025649, 0.0], [2.960225, 4.025649, 2.911936], [2.960225, 4.025649, 5.823872], [2.960225, 4.025649, 8.735808], [-0.058758, 7.851049, 2.911936], [-0.058758, 7.851049, 5.823872], [-0.058758, 7.851049, 8.735808], [1.377301, 1.873881, 1.455968], [1.377301, 1.873881, 4.367904], [1.377301, 1.873881, 7.27984], [1.480697, 10.052212, 1.455968], [1.480697, 10.052212, 4.367904], [1.480697, 10.052212, 7.27984], [1.480697, 10.052212, 10.191776], [4.361417, 1.082642, 0.0], [4.361417, 1.082642, 2.911936], [4.361417, 1.082642, 5.823872], [4.361417, 1.082642, 8.735808], [-1.487827, 10.809181, 2.911936], [-1.487827, 10.809181, 5.823872], [-1.487827, 10.809181, 8.735808], [-0.015688, 4.853231, 1.455968], [-0.015688, 4.853231, 4.367904], [-0.015688, 4.853231, 7.27984], [2.904098, 7.037479, 1.455968], [2.904098, 7.037479, 4.367904], [2.904098, 7.037479, 7.27984], [2.904098, 7.037479, 10.191776], [0.1511, 1.742636, 11.729219], [0.1511, 1.742636, 14.804105], [0.1511, 1.742636, 17.878991], [2.724637, 1.835221, 11.729219], [2.724637, 1.835221, 14.804105], [2.724637, 1.835221, 17.878991], [2.724637, 1.835221, 0.0], [0.077557, 5.701297, 11.729219], [0.077557, 5.701297, 14.804105], [0.077557, 5.701297, 17.878991], [2.804327, 6.116654, 11.729219], [2.804327, 6.116654, 14.804105], [2.804327, 6.116654, 17.878991], [2.804327, 6.116654, 0.0], [0.156726, 10.068275, 11.729219], [0.156726, 10.068275, 14.804105], [0.156726, 10.068275, 17.878991], [2.720394, 10.160641, 11.729219], [2.720394, 10.160641, 14.804105], [2.720394, 10.160641, 17.878991], [2.720394, 10.160641, 0.0], [4.319425, 0.119323, 10.191776], [4.319425, 0.119323, 13.266662], [4.319425, 0.119323, 16.341548], [4.319425, 0.119323, 19.416434], [1.414501, 3.685372, 13.266662], [1.414501, 3.685372, 16.341548], [1.414501, 3.685372, 19.416434], [4.323824, 3.931328, 10.191776], [4.323824, 3.931328, 13.266662], [4.323824, 3.931328, 16.341548], [4.323824, 3.931328, 19.416434], [-1.394693, 8.044784, 13.266662], [-1.394693, 8.044784, 16.341548], [-1.394693, 8.044784, 19.416434], [1.43553, 8.239905, 10.191776], [1.43553, 8.239905, 13.266662], [1.43553, 8.239905, 16.341548], [1.43553, 8.239905, 19.416434], [-1.445135, 11.78812, 13.266662], [-1.445135, 11.78812, 16.341548], [-1.445135, 11.78812, 19.416434], [2.93513, 3.978178, 11.729219], [2.93513, 3.978178, 14.804105], [2.93513, 3.978178, 17.878991], [-0.026764, 7.884474, 11.729219], [-0.026764, 7.884474, 14.804105], [-0.026764, 7.884474, 17.878991], [-0.026764, 7.884474, 0.0], [1.288566, 1.720147, 10.191776], [1.288566, 1.720147, 13.266662], [1.288566, 1.720147, 16.341548], [1.288566, 1.720147, 19.416434], [1.572087, 10.191712, 13.266662], [1.572087, 10.191712, 16.341548], [1.572087, 10.191712, 19.416434], [4.338347, 0.999544, 11.729219], [4.338347, 0.999544, 14.804105], [4.338347, 0.999544, 17.878991], [-1.460451, 10.894951, 11.729219], [-1.460451, 10.894951, 14.804105], [-1.460451, 10.894951, 17.878991], [-1.460451, 10.894951, 0.0], [0.015272, 4.7797, 10.191776], [0.015272, 4.7797, 13.266662], [0.015272, 4.7797, 16.341548], [0.015272, 4.7797, 19.416434], [2.88896, 7.11543, 13.266662], [2.88896, 7.11543, 16.341548], [2.88896, 7.11543, 19.416434]]}, "structure_after_relaxing_A": {"symbols": ["O", "O", "O", "O", "O", "O", "O", "O", "O", "O", "O", "O", "O", "O", "O", "O", "O", "O", "O", "O", "O", "O", "O", "O", "O", "O", "O", "O", "O", "O", "O", "O", "O", "O", "O", "O", "O", "O", "O", "O", "O", "O", "Al", "Al", "Al", "Al", "Al", "Al", "Al", "Al", "Al", "Al", "Al", "Al", "Al", "Al", "Al", "Al", "Al", "Al", "Ga", "Ga", "Ga", "Ga", "Ga", "Ga", "Ga", "Ga", "Ga", "Ga", "O", "O", "O", "O", "O", "O", "O", "O", "O", "O", "O", "O", "O", "O", "O", "O", "O", "O", "O", "O", "O", "O", "O", "O", "O", "O", "O", "O", "O", "O", "O", "O", "O", "O", "O", "O", "O", "O", "O", "O", "O", "O", "In", "In", "In", "In", "In", "In", "In", "Al", "Al", "Al", "Al", "Al", "Al", "Al", "Al", "Al", "Al", "Al", "Al", "Al", "Al", "Al", "Al", "Al", "Al", "Ga", "Ga", "Ga"], "cell": [[5.809, 0.0, 0.0], [-2.925066, 11.899769, 0.0], [0.0, 0.0, 20.953877]], "positions": [[0.177077, 1.823349, -0.062573], [0.175881, 1.868669, 2.891245], [0.163925, 1.878439, 5.823872], [0.176483, 1.822011, 8.758387], [2.797272, 2.043093, 2.910428], [2.797499, 2.056325, 5.823872], [2.80088, 2.042471, 8.747016], [0.060363, 5.756139, -0.138125], [0.050135, 5.94184, 2.869628], [0.053176, 5.965688, 5.823872], [0.073151, 5.955787, 8.830758], [2.803434, 5.878546, 2.9357], [2.836162, 5.921722, 5.823872], [2.815306, 5.903608, 8.744441], [0.14119, 10.034704, -0.038012], [0.134058, 9.850076, 2.910212], [0.130848, 9.830662, 5.823872], [0.133915, 9.859188, 8.722859], [2.662796, 10.061792, 2.905569], [2.664833, 9.999186, 5.823872], [2.657321, 10.054894, 8.756573], [4.311165, 0.113142, 1.433225], [4.303023, 0.070143, 4.367904], [4.300199, 0.082753, 7.284468], [1.584313, 3.790752, 1.436951], [1.584389, 3.829642, 4.367904], [1.582649, 3.828005, 7.275266], [1.484344, 3.787434, 10.105934], [4.123192, 3.985129, 1.463853], [4.149592, 4.006646, 4.367904], [4.159038, 4.01911, 7.253259], [-1.374996, 7.910518, 1.644174], [-1.25969, 7.895209, 4.367904], [-1.255087, 7.871076, 7.253827], [-1.330949, 7.96239, 10.014481], [1.364391, 8.099553, 1.562176], [1.298085, 8.052184, 4.367904], [1.301911, 8.046838, 7.274141], [1.51998, -0.017529, 1.369553], [1.521099, 0.006752, 4.367904], [1.524778, -0.002835, 7.295506], [1.49533, -0.045246, 10.302232], [2.94412, 3.964709, 0.010112], [2.951002, 3.996733, 2.925935], [2.960225, 4.025649, 5.823872], [2.961602, 3.994465, 8.686675], [-0.056165, 7.866065, 2.961798], [-0.058758, 7.851049, 5.823872], [-0.043811, 7.884089, 8.677433], [1.377843, 1.836706, 1.417632], [1.377301, 1.873881, 4.367904], [1.374368, 1.855054, 7.289854], [1.524062, 10.129504, 1.420327], [1.480697, 10.052212, 4.367904], [1.482549, 10.082942, 7.29403], [1.514462, 10.12621, 10.254642], [4.361077, 1.079656, -0.056732], [4.36852, 1.083744, 2.908746], [4.361417, 1.082642, 5.823872], [4.360276, 1.077033, 8.755862], [-1.475491, 10.833373, 2.87881], [-1.487827, 10.809181, 5.823872], [-1.481451, 10.825645, 8.784051], [-0.026837, 4.78691, 1.42596], [-0.015688, 4.853231, 4.367904], [-0.010742, 4.881529, 7.314562], [2.866281, 6.9769, 1.482508], [2.904098, 7.037479, 4.367904], [2.905916, 7.02511, 7.281432], [2.890303, 7.084426, 10.147563], [0.141447, 1.807721, 11.748369], [0.1511, 1.742636, 14.804105], [0.146943, 1.791759, 17.87907], [2.73504, 1.885558, 11.733675], [2.724637, 1.835221, 14.804105], [2.729949, 1.851461, 17.878637], [2.792824, 2.022812, -0.046946], [0.054574, 5.667618, 11.76308], [0.077557, 5.701297, 14.804105], [0.024873, 5.653792, 17.885531], [2.8304, 6.159914, 11.736863], [2.804327, 6.116654, 14.804105], [2.768058, 6.100541, 17.854264], [2.816003, 5.918893, -0.044137], [0.140492, 10.029021, 11.715217], [0.156726, 10.068275, 14.804105], [0.155714, 10.052731, 17.886349], [2.717932, 10.110481, 11.743631], [2.720394, 10.160641, 14.804105], [2.721535, 10.165837, 17.867616], [2.72704, 10.117926, -0.055349], [4.304438, 0.096279, 10.229515], [4.317312, 0.108859, 13.264089], [4.319425, 0.119323, 16.341548], [4.320442, 0.122106, 19.405647], [1.4346, 3.6945, 13.260551], [1.414501, 3.685372, 16.341548], [1.484313, 3.737729, 19.508512], [4.261489, 4.011523, 10.026066], [4.318133, 3.915431, 13.255737], [4.323824, 3.931328, 16.341548], [4.215478, 3.959512, 19.593446], [-1.389991, 8.061906, 13.249338], [-1.394693, 8.044784, 16.341548], [-1.454963, 8.015614, 19.411821], [1.354982, 8.136242, 10.097127], [1.408824, 8.232968, 13.249009], [1.43553, 8.239905, 16.341548], [1.42038, 8.198962, 19.420565], [-1.446646, 11.801026, 13.276079], [-1.445135, 11.78812, 16.341548], [-1.429982, 11.82896, 19.376334], [2.968339, 4.037025, 11.678019], [2.93513, 3.978178, 14.804105], [2.954774, 3.991502, 17.919513], [-0.066093, 7.828012, 11.670541], [-0.026764, 7.884474, 14.804105], [-0.042351, 7.846645, 17.89853], [-0.094303, 7.860458, 0.013639], [1.335027, 1.807115, 10.248776], [1.299063, 1.748757, 13.276122], [1.288566, 1.720147, 16.341548], [1.335447, 1.782332, 19.391933], [1.56116, 10.169207, 13.279255], [1.572087, 10.191712, 16.341548], [1.563491, 10.165739, 19.380638], [4.34139, 1.020129, 11.746528], [4.338347, 0.999544, 14.804105], [4.346593, 1.008876, 17.873213], [-1.470951, 10.876086, 11.771631], [-1.460451, 10.894951, 14.804105], [-1.455723, 10.888769, 17.866705], [-1.469375, 10.892465, -0.08588], [0.005443, 4.82044, 10.194927], [0.016112, 4.757617, 13.285902], [0.015272, 4.7797, 16.341548], [-0.020167, 4.716313, 19.411547], [2.883619, 7.138195, 13.276849], [2.88896, 7.11543, 16.341548], [2.850924, 7.023991, 19.438104]]}}, "run_times": ["r²SCAN relaxation of a strained layer in the DFT code (20 atoms): 27 s on 16 vCPUs (AMD EPYC).", "r²SCAN bands and permittivity of a strained layer in the DFT code (20 atoms): 106 s on 16 vCPUs (AMD EPYC).", "r²SCAN, HSE06, dielectric-dependent hybrid and spin–orbit levels of a strained layer in the DFT code (20 atoms): 103 s on 16 vCPUs (AMD EPYC).", "r²SCAN relaxation of a strained layer in the DFT code (20 atoms): 55 s on 16 vCPUs (AMD EPYC).", "r²SCAN bands and permittivity of a strained layer in the DFT code (20 atoms): 262 s on 16 vCPUs (AMD EPYC).", "r²SCAN, HSE06, dielectric-dependent hybrid and spin–orbit levels of a strained layer in the DFT code (20 atoms): 74 s on 16 vCPUs (AMD EPYC).", "r²SCAN relaxation of the superlattice (140 atoms): 228 s on 16 vCPUs (Intel Xeon)."]}